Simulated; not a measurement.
{"fragment": "SiH2Cl", "formula": "SiH2Cl", "covered_by": "Cl*, 10 in the cell, or 9.0 a nm²", "face": "CoSi₂(111)", "about": "Part of a network of reactions for the thermal atomic layer deposition of CoSi2 on itself. The slab was cut from the crystal at rev-vdW-DF2's lattice (a = 5.349 Å), and is 10.7 Å thick, with its lowest 50% of atoms held and Si outermost. In rev-vdW-DF2 it had the lowest surface energy of 18 endings of 9 low-index faces that aren't polar, each in its smallest cell, at chemical potentials midway between those of the film's equilibria with its two neighbouring solids. In rev-vdW-DF2's tests of this slab with Cl, CO and an adatom, a finer k-mesh than the energies' moved an energy of adsorption by up to 0.02 eV (1.6%), a wider cell (where the site was the same) by 0.01 eV (1.2%), and more held layers by 0.09 eV (7.5%), where the percentages are of those energies' mean size.", "method": "Plane-wave PAW DFT in our DFT code. rev-vdW-DF2 made the structures and vibrations, from starts that learned potentials proposed, and r²SCAN+rVV10, optB88-vdW and RPBE are single points on those structures. optB88-vdW is close kin to rev-vdW-DF2, so their agreement shows little. RPBE has no dispersion, so it binds large fragments too weakly, to the slab and to each other. A star marks what is adsorbed. Energies are electronic, with no zero-point energy unless they say so. PET-MAD ran with D3 dispersion. The slab is Co36Si72, with its lowest 54 atoms held, in a cell of 1.12 nm² by 27.5 Å, with a dipole correction. Its k-mesh is 2×2 shifted for structures and 3×3 shifted for energies, which are extrapolated from a Gaussian smearing of 0.2 eV. Each energy had a search for lower electronic states. rev-vdW-DF2's also tested for a magnet, and the other methods have spin only where it found one. In a bond or a structure the slab's atoms are marked (s) and the layer's (l), and z is from the slab's highest atom under the layer alone. Atoms count as bonded within 1.22 times the sum of their covalent radii plus 0.1 Å, and hollows of different stacking aren't told apart. Wavenumbers are with the slab held still, so by the reduced mass the stretch of a bond to one of its atoms is too low, by up to about half where that atom is much the lighter. The layer is held still too, so the stretch of a heavy atom's bond to one of its light atoms can be several times too low. The layer's copies are spectators, and whatever the equation names is added to them. Every structure has that same count, which stay whole on the slab but are arranged anew, and its energy is taken against the layer alone, as its own search arranged it, which needn't be the lowest way. What is added can squeeze the spectators into the rest of a small cell, which can cost more than on a wide face at this coverage. Only a metal atom that is added, bare or in a complex, may bond to spectators, and not if one of its ligands is their like. Any other bond to one counts as another species, and so as another step. Whether such a layer would form, or last at a process's temperature, isn't tested here.", "the_layer_alone_in_rev-vdW-DF2": {"copies_by_their_bonds": {"Cl to 1 Si": 9, "Cl to 1 Co and 1 Si": 1}, "it_rebuilds_the_face": "It moves atoms of the slab by up to about 1.5 Å."}, "known_errors": ["Against 9 binding energies of H, O and small molecules on Ru, Rh and Ir, derived from measurements, the mean absolute error was 0.33 eV (29% of the mean size) in rev-vdW-DF2, 0.49 (43%) in r²SCAN+rVV10, 0.33 (29%) in optB88-vdW and 0.29 (25%) in RPBE. In rev-vdW-DF2, all of them were too strong. RPBE's error is mostly that of NH₃ and two alkanes, which it binds too weakly or not at all. In rev-vdW-DF2, 7 differences between them of over 0.2 eV (0.61 on average) were 25% off, and 100% had the right sign. So rev-vdW-DF2 missed our pass mark (0.2 eV and 25%, with differences under 50% off and 85% right in sign). Trends between faces are barely tested. No measured case had a halogen, a precursor or a large ligand, or was on Mo or a compound.", "That check is of clean faces. Among spectators only two values were checked, water's binding among O on Ru and CO's barrier to burning among O on Rh (with 0.44 of a layer, against the measured 0.5), and the mean absolute error was 0.18 eV (20% of the mean size) in rev-vdW-DF2, 0.33 (37%) in r²SCAN+rVV10, 0.18 (21%) in optB88-vdW and 0.27 (30%) in RPBE. These are too few for a pass.", "A lower arrangement may exist. A fragment that is no step's reactant has seldom had such a start.", "Of 161 random states and tops on covered faces, a search twice as long from another seed found one lower by over 0.1 eV for 29 (18%), by 1.12 eV at most, and only a higher one for 25. It found one for 1 of the 2 that had none.", "In 14 random cases with no spin in the narrower cells, VASP's r²SCAN+rVV10 gave the saddles' heights over their two ends within 0.008 eV of this program's on average (1.0% of their mean size), and 0.04 eV at worst."], "search": "The learned potential PET-MAD relaxed 121 starts, and then 64 changes to the lowest. Some were set aside, as a spectator rose out of contact with the slab (15 starts); it bonded to a spectator (14 starts). Another learned potential relaxed the lowest again. DFT relaxed 3 of the proposed structures.", "reaction": "SiH4(g) + HCl(g) → SiH2Cl* + 1.5 H2(g)", "its_energy_eV": {"covered": {"rev-vdW-DF2": -0.28, "r²SCAN+rVV10": -0.52, "optB88-vdW": -0.17, "RPBE": 1.37, "range": "1.89 eV, 323% of their mean size (0.35 eV without RPBE)", "signs": "differ, but only by RPBE's"}, "clean": {"rev-vdW-DF2": -1.74, "r²SCAN+rVV10": -1.89, "optB88-vdW": -1.72, "RPBE": -1.1}}, "rise_from_the_clean_face_eV": {"rev-vdW-DF2": 1.47, "r²SCAN+rVV10": 1.38, "optB88-vdW": 1.55, "RPBE": 2.46, "range": "1.08 eV, 63% of their mean size (0.17 eV without RPBE)", "signs": "agree"}, "in_rev-vdW-DF2": {"bonded": "Si to 1 Co and 1 Si", "bonded_on_the_clean_face": "Si to 1 Co and 1 Si", "bonds_to_the_slab_Å": {"Si1–Co(s)": [2.37], "Si1–Si(s)": [2.92]}, "own_bonds_Å": {"Si1–H2": 1.5, "Si1–H3": 1.49, "Si1–Cl4": 2.11}, "bader_charge_e": 0.03, "bader_charges_e": {"Si1": 2.02, "H2": -0.63, "H3": -0.63, "Cl4": -0.73}, "work_function_eV": {"the_layer_alone": 5.88, "with_it": 5.55}, "wavenumbers_cm-1": "91 113 138 186 244 470 515 772 833 902 2118 2136", "to_the_nearest_spectators_Å": ["Si1–Cl(l) 3.14", "Si1–Cl(l) 3.28", "H2–Cl(l) 3.29"], "structure_Å": "Si1 0.00 0.00 1.44; H2 0.38 -1.36 1.92; H3 -1.37 0.32 1.94; Cl4 1.17 1.25 2.67; Co(s) 0.14 0.14 -0.92; Si(s) -1.84 -0.85 -0.66; Cl(l) -2.22 -2.17 0.99; Cl(l) -0.89 3.14 1.13; Cl(l) 2.43 -3.80 1.11"}, "run_times": ["a search for a fragment's layers with the learned potential PET-MAD (126 atoms): 2,509 s on 16 vCPUs (AMD EPYC).", "anneals by molecular dynamics, and relaxations with a learned potential, and not DFT (118 atoms): 99 s on one shared H100.", "relaxations with a learned potential, and not DFT, 2 runs (118 to 122 atoms): 2 s each on one shared H100.", "rev-vdW-DF2 relaxation of a slab in our DFT code, 8 runs (118 to 122 atoms): 68 to 170 s each on 16 vCPUs (AMD EPYC, Intel Xeon).", "rev-vdW-DF2 single point on a slab in our DFT code, with a search for lower electronic states, 3 runs (118 to 122 atoms): 29 to 479 s each on 16 vCPUs (AMD EPYC).", "a search for a fragment's poses with the learned potential PET-MAD (112 atoms): 211 s on 16 vCPUs (AMD EPYC).", "a search for a fragment's poses among spectators with the learned potential PET-MAD (122 atoms): 1,170 s on 16 vCPUs (Intel Xeon).", "r²SCAN+rVV10 single point on a slab in our DFT code, with a search for lower electronic states, 2 runs (118 to 122 atoms): 257 to 525 s each on 16 vCPUs (AMD EPYC, Intel Xeon).", "optB88-vdW single point on a slab in our DFT code, with a search for lower electronic states, 2 runs (118 to 122 atoms): 79 to 123 s each on 16 vCPUs (AMD EPYC).", "RPBE single point on a slab in our DFT code, with a search for lower electronic states, 2 runs (118 to 122 atoms): 42 to 58 s each on 16 vCPUs (AMD EPYC).", "rev-vdW-DF2 force constants of an adsorbate by finite differences in our DFT code (122 atoms): 813 s on 16 vCPUs (Intel Xeon)."]}